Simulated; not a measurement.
{"film": "amorphous In–Ga oxide (In:Ga = 3:1)", "defect": "one added O", "series": "Added O atoms in amorphous In–Ga oxide (In:Ga = 3:1), from site to site", "method": "Plane-wave PAW DFT in our DFT code, at the one k-point (¼, ¼, ¼) and at the film's own fixed lattice. r²SCAN found the structures, with the middle of a smooth cutoff at 330 eV in the searches and then at 540 eV. HSE06, DD-PBE0 and HISS are single points at those structures, at 510 eV. DD-PBE0 has 1/ε∞ = 0.255 of exact exchange, by the film's calculated ε∞, and HISS is a double range-separated hybrid. An even number of electrons was relaxed without spin, and then tested for a lower magnetic state in r²SCAN, but in the hybrids only at a peroxide's saddles with a narrow gap. \"HSE06, relaxed\" is no single point, but has each structure converged again in HSE06. At each charge DFT relaxed starting structures about the site. Where a first round of those gave a form of the wanted sort, with an even number of electrons, a learned potential proposed more. The lowest form of that sort was taken, which needn't be the lowest in the cell. Where hops were searched, it then settled, step by step, into any lower minimum that it reaches with its charge kept, either over less than 0.2 eV or, if that minimum is no hop away, by a way no higher than its lowest hop. The film wasn't annealed about it. At −2 the added O is an oxide ion like the rest, and is taken to be the one that is left over when all O are matched to the perfect film's sites by the least movement. At 0 two O are bonded, as a peroxide. The first starts lay within about 3.5 Å of the chosen O, and were followed wherever they relaxed to. The charge −1, which has one hole within 4.2 Å of the added O, was searched from their forms. A single hole counts as trapped if two atoms have at least 0.45 of its spin in r²SCAN, by Hirshfeld's moments. r²SCAN tends to spread a hole, and to distort the film too little about it. It may find none where a hybrid would, and the hybrids' single points may bind one too weakly. That, or a missed form, would make the correlation energy U too low. So a hole was also relaxed in HSE06 directly, with the metals pushed back from one O near the defect, and the spin set there. It began from r²SCAN's lowest minimum, or from the form with no hole, and r²SCAN's starts may include its result. In \"HSE06, relaxed\", levels and comparisons between sites take the lower of the two forms, unless that hole went over 4.2 Å away. Where it's over 0.1 eV the lower, those comparisons leave out the other methods' values that involve this charge, as a film's means always do. They leave out those values in every method where HSE06's hole didn't stay at the defect, and r²SCAN's lies over 0.2 eV above one that spread or went elsewhere. A formation energy has the Fermi level at the same method's conduction edge, counts O from ½O₂ at rest, and has Kumagai and Oba's correction for a charge's images. A level (q/q′) is the Fermi level at which those charges' lowest forms tie. Unless they say otherwise, levels are counted from the same method's conduction edge in the perfect cell, with its atoms at rest, so a positive one is in the band. The valence edge is that cell's highest filled level, and a level under it means that the holes would rather be in the band. Two charges' forms may lie at different places, and what is calculated from both then includes the energy of that move. The edges are from a 2×2×2 mesh through Γ. Electrons that spread over more than a quarter of the atoms are the band's, and give no value. Atoms' charges and spins, lengths and harmonic wavenumbers are r²SCAN's, the last with all but the defect's own atoms held. A free energy adds the ideal gases, those atoms' modes and an O₂'s spin states, less the chosen O's three modes for each O of the film that those atoms include or replace, and no other change in the film's vibrations or edges. To see whether the glass itself had relaxed, each of r²SCAN's forms was undone and relaxed, which can miss a gain. A form one hop away wasn't, and may include one. It's the end of a hop that was recorded, and others may end lower. In, Ga and Zn count as bonded to O, F or N within 2.65, 2.35 and 2.5 Å, and to Cl within 0.35 more. Two anions are bonded within 2.1 Å, or 2.3 with Cl. A metal's count of O leaves out an added O₂. Its bond to O is broken or made if it passes that length by 0.15 Å on both sides. Coordinates are in Å from the middle of the defect's anions, or from the O that has most of a lone hole, as are a form's distances to the chosen site and to other forms. The film's change leaves out any atom that is added or taken out, with its bonds.", "film's_making": "The film is modelled by 8 cubic, periodic and stoichiometric cells of 180 atoms, with no surface and no hydrogen of their own. A learned potential cooled each from a melt, at 10 K/ps from 1,900 to 700 K, at no pressure. r²SCAN relaxed the cells to zero pressure, though a cube keeps a shear stress of about 1 GPa, and aged them: it put a vacancy (neutral, and +2) or a proton at each O, or a hydride beside each metal atom, relaxed, undid that and relaxed again, and kept any form that was over 0.04 eV lower with no O–O or metal–metal bond. A wider search can still find lower ones. A sputtered or ALD film isn't made so, and its structure may differ.", "known_errors": "At 30 sites of ten such defects in three compositions, r²SCAN's search was repeated with up to twice the starts and other random shakes. Of their 55 forms, 51 kept their energy within 0.05 eV. The other four differed by 0.3 to 0.5 eV (20 to 35% of r²SCAN's mean gap), two each way, so a search can miss a lower form. In cells four times as large, relaxed again in r²SCAN at the lower cutoff and with no new search, 55 formation energies moved by 0.13 eV, and 39 levels by 0.12 (root mean squares; both about 9% of that gap). Those of charged added O, of two holes and of two trapped electrons moved by up to 0.5. At the same structures, 16 r²SCAN levels differed in VASP by 0.04 eV, and 47 formation energies by 0.08 (root mean squares; 3 and 6% of that gap). From each method's conduction edge, 27 two-electron levels of added O, and of N, F or Cl in an O's place, lay on average 0.60 eV higher in r²SCAN than in the RPA with G₀W₀'s edge, and 0.42 higher in HSE06 (20 and 14% of G₀W₀'s gap). DD-PBE0's and HISS's differed from the RPA's by 2 and 4% of it (root mean squares).", "lab_check": "No energy or level of this defect in an amorphous film was compared with a measurement, so those and their trends with composition are unchecked. We found no sound measured energy of a peroxide of In, Ga or Zn. In crystals, the enthalpies of making Li₂O₂, SrO₂ and BaO₂ from their metals' oxides and O₂ were compared with measured ones, at 298 K and with r²SCAN's harmonic modes. HSE06's were too high by 0.29 eV for each added O (a root mean square; 49% of their size), which misses our bar of 0.2 eV, DD-PBE0's by 49%, HISS's by 41% and r²SCAN's by 27%. HSE06's changes between metals were off by 17% of the measured changes, within our bar of 50%. HSE06's gap of amorphous InGaZnO₄ is 21% under measured ones, and DD-PBE0's and HISS's are 8 to 9% over.", "cell": {"atoms": "In54 Ga18 O108", "side_Å": 13.21, "film's_density_g/cm³": 6.51}, "site": "cell 5, site 89, an O that was chosen at random, apart from its cell's others", "cell's_gap_eV": {"r²SCAN": 1.24, "HSE06": 2.21, "DD-PBE0": 2.95, "HISS": 3.14, "HSE06, relaxed": 2.24}, "calculated_static_permittivity_in_the_correction": 15.0, "charges": [{"charge": "0", "starting_structures": "54", "it_is": "a peroxide ion", "bonds": ["O–O at 1.460 Å"], "its_anions": [{"atom": "O", "its_metals_(and_how_many_O_each_has)": "In at 2.09 Å (5 O), In at 2.23 Å (6 O)", "Bader_charge_e": -0.7}, {"atom": "O", "its_metals_(and_how_many_O_each_has)": "In at 2.20 Å (6 O), In at 2.22 Å (6 O)", "Bader_charge_e": -0.7}], "from_the_chosen_site_Å": 3.23, "film's_change": {"furthest_move": "O by 0.69 Å", "move_over_0.5_Å": "1 O and 1 In", "bonds_broken": "2 In–O", "bonds_made": "1 In–O"}, "atoms_within_3.5_Å_xyz": "O -0.43 0.43 0.41; O 0.43 -0.43 -0.41; In -1.69 1.42 -0.94; In 0.47 0.26 2.44; In 1.58 0.72 -1.88; In -0.43 -1.95 -1.78; O -2.04 -0.36 -2.05; O 2.44 -0.04 1.71; O 2.07 2.27 -0.45; O -0.27 1.90 -2.46; O -0.73 -1.35 2.72; O 1.10 -2.90 -0.64; O 0.45 2.30 2.14; O 0.57 -0.64 -3.25; In 2.68 -1.93 0.60; O 3.25 -0.38 -0.94; O -2.52 -2.33 -0.03; Ga 0.96 3.27 0.63", "its_own_atoms'_wavenumbers_cm⁻¹": [929, 548, 388, 322, 280, 161], "formation_energy_eV": {"r²SCAN": 0.88, "HSE06": 0.98, "DD-PBE0": 0.97, "HISS": 0.81, "HSE06, relaxed": 0.97}, "to_add_for_a_free_energy_eV": {"against": "0.2 bar of O₂"}}, {"charge": "−1", "starting_structures": "15", "its_anions": [{"atom": "O", "its_metals_(and_how_many_O_each_has)": "In at 2.18 Å (6 O), In at 2.31 Å (5 O), In at 2.37 Å (6 O)", "Bader_charge_e": -0.86, "spin": 0.73}], "atoms_with_at_least_0.1_of_the_hole's_spin": [{"atom": "O", "its_metals_(and_how_many_O_each_has)": "In at 2.18 Å (6 O), In at 2.31 Å (5 O), In at 2.37 Å (6 O)", "Bader_charge_e": -0.86, "spin": 0.73, "is_the_defect's_own_atom": true}, {"atom": "O", "its_metals_(and_how_many_O_each_has)": "In at 2.16 Å (6 O), In at 2.16 Å (5 O), In at 2.25 Å (6 O), In at 2.28 Å (6 O)", "Bader_charge_e": -1.25, "spin": 0.11, "from_the_first_Å": 2.41, "is_the_defect's_own_atom": false}], "from_the_chosen_site_Å": 4.73, "film's_change": {"furthest_move": "O by 0.28 Å"}, "atoms_within_3.5_Å_xyz": "O 0.00 0.00 0.00; In 0.26 1.25 -1.76; In 2.14 0.12 0.85; In -0.53 -2.03 1.09; O 2.03 -0.07 -1.30; O -1.02 2.27 -0.45; O 1.25 -1.35 1.92; O -1.59 -0.42 2.10; O -0.57 -2.46 -0.97; In -2.46 1.29 0.87; In -1.97 -1.11 -1.95; O -0.22 -0.43 -3.01; O -3.06 -0.20 -0.46; O -0.96 2.23 2.21; O 2.25 2.16 1.07; Ga -0.43 0.46 3.38; In 1.39 -1.89 -2.52", "formation_energy_eV": {"r²SCAN": 0.67, "HSE06": 0.9, "DD-PBE0": 0.55, "HISS": 0.29, "HSE06, relaxed": 0.87}, "of_which_the_images'_correction_in_r²SCAN_eV": 0.09, "the_hole_as_it_relaxed_in_HSE06_directly,_with_that_method's_lengths_and_spins": {"its_anions": [{"atom": "O", "its_metals_(and_how_many_O_each_has)": "In at 2.18 Å (6 O), In at 2.31 Å (5 O), In at 2.40 Å (6 O)", "spin": 0.81}], "atoms_with_at_least_0.1_of_the_hole's_spin": [{"atom": "O", "its_metals_(and_how_many_O_each_has)": "In at 2.18 Å (6 O), In at 2.31 Å (5 O), In at 2.40 Å (6 O)", "spin": 0.81, "is_the_defect's_own_atom": true}], "from_the_chosen_site_Å": 4.73, "from_the_other_charges'_forms_Å": {"0": 2.1, "−2": 3.3}, "film's_change": {"furthest_move": "O by 0.29 Å"}, "formation_energy_eV": {"HSE06, relaxed": 0.87}}}, {"charge": "−2", "starting_structures": "39", "it_is": "an oxide ion", "its_anions": [{"atom": "O", "its_metals_(and_how_many_O_each_has)": "In at 2.10 Å (5 O), In at 2.17 Å (6 O), In at 2.21 Å (7 O), In at 2.31 Å (5 O)", "Bader_charge_e": -1.3}], "from_the_chosen_site_Å": 4.48, "film's_change": {"furthest_move": "O by 1.41 Å", "move_over_0.5_Å": "4 O", "bonds_broken": "4 In–O", "bonds_made": "2 In–O"}, "atoms_within_3.5_Å_xyz": "O 0.00 0.00 0.00; In 1.71 -1.10 0.54; In -1.44 -1.11 -1.19; In 0.76 1.16 -1.72; In -1.43 0.90 1.58; O -2.56 0.44 -0.11; O 2.59 0.44 -0.84; O 0.46 1.56 2.32; O 0.86 -1.26 2.43; O -0.66 -0.02 -2.82; O 0.06 -2.45 -1.85; In -0.91 -2.25 1.99; O -1.94 -2.66 0.23; O 1.29 3.15 -0.38; O -0.90 2.67 -2.07", "its_own_atoms'_wavenumbers_cm⁻¹": [556, 407, 361], "highest_filled_Kohn–Sham_level,_where_it's_over_the_valence_edge_and_lies_at_the_defect,_from_the_conduction_edge_eV": {"r²SCAN": -0.81, "HSE06": -1.77, "DD-PBE0": -2.51, "HISS": -2.69, "HSE06, relaxed": -1.84}, "formation_energy_eV": {"r²SCAN": -0.11, "HSE06": -0.15, "DD-PBE0": -0.81, "HISS": -1.13, "HSE06, relaxed": -0.22}, "of_which_the_images'_correction_in_r²SCAN_eV": 0.37, "to_add_for_a_free_energy_eV": {"against": "0.2 bar of O₂", "100 °C": 0.39}}], "between_the_charges'_forms_in_r²SCAN_Å": {"0 and −1": 2.1, "0 and −2": 3.3, "−1 and −2": 3.3}, "levels_from_the_conduction_edge_eV": {"(0/−2)": {"r²SCAN": -0.5, "HSE06": -0.56, "DD-PBE0": -0.89, "HISS": -0.97, "HSE06, relaxed": -0.6}, "(0/−1)": {"r²SCAN": -0.22, "HSE06": -0.08, "DD-PBE0": -0.41, "HISS": -0.52, "HSE06, relaxed": -0.11}, "(−1/−2)": {"r²SCAN": -0.78, "HSE06": -1.04, "DD-PBE0": -1.36, "HISS": -1.42, "HSE06, relaxed": -1.09}}, "those_levels_over_the_valence_edge_eV": {"(0/−2)": {"r²SCAN": 0.74, "HSE06": 1.65, "DD-PBE0": 2.06, "HISS": 2.17, "HSE06, relaxed": 1.64}, "(0/−1)": {"r²SCAN": 1.02, "HSE06": 2.13, "DD-PBE0": 2.53, "HISS": 2.62, "HSE06, relaxed": 2.13}, "(−1/−2)": {"r²SCAN": 0.47, "HSE06": 1.17, "DD-PBE0": 1.59, "HISS": 1.72, "HSE06, relaxed": 1.15}}, "correlation_energy_U,_the_second_electron's_level_less_the_first's_eV": {"r²SCAN": -0.56, "HSE06": -0.96, "DD-PBE0": -0.95, "HISS": -0.9, "HSE06, relaxed": -0.98}, "stablest_of_these_charges_at_the_conduction_edge,_before_any_hop": {"r²SCAN": "−2", "HSE06": "−2", "DD-PBE0": "−2", "HISS": "−2", "HSE06, relaxed": "−2"}, "those_methods_agree_on_it": true, "notes": ["At charge −2, this is the form into which it settled while its hops were searched, 0.17 eV under the first search's lowest in r²SCAN."], "note_on_the_runs": "A run of rough relaxations has up to four, with the time of all and the steps of the longest.", "run_times": ["rough r²SCAN relaxations of a search, in our DFT code, 46 runs (180 to 181 atoms): 95 to 1,677 s each on 4 vCPUs (AMD EPYC, Intel Xeon).", "relaxations with a learned potential, and not DFT, 2 runs (181 atoms): 7 to 9 s each on one shared H100.", "r²SCAN relaxation and single point, in our DFT code, 4 runs (181 atoms): 218 to 1,129 s each on 8 vCPUs (AMD EPYC, Intel Xeon).", "single points in HSE06, DD-PBE0, HISS, with the search for lower states, in our DFT code, 4 runs (181 atoms): 46 to 135 s each on one H100.", "HSE06 relaxation and single point, in our DFT code, 5 runs (181 atoms): 24 to 96 s each on one H100.", "r²SCAN force constants by finite differences, in our DFT code, 4 runs (180 to 181 atoms): 229 to 700 s each on 8 vCPUs (AMD EPYC, Intel Xeon).", "the molecule O₂ in each method, in our DFT code (2 atoms): 43 s on one H200.", "rough r²SCAN relaxations of a search, in our DFT code (180 atoms): 80 s on 8 vCPUs (AMD EPYC).", "r²SCAN relaxation and single point, in our DFT code (180 atoms): 12 s on one H200.", "single points in HSE06, DD-PBE0, HISS, with the search for lower states, in our DFT code (180 atoms): 44 s on one H200.", "HSE06 relaxation and single point, in our DFT code (180 atoms): 26 s on one H200.", "single points in r²SCAN, HSE06, DD-PBE0, HISS, with the search for lower states, in our DFT code (180 atoms): 145 s on one H200.", "single points in HSE06, with the search for lower states, in our DFT code (180 atoms): 40 s on one H200."]}